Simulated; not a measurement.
{"formula": "InSbBr6", "space_group": "C2", "property": "band gap", "method": {"name": "HSE06, without phonons or spin–orbit coupling, but for the values that name the coupling", "program": "our DFT code", "known_error": "In our tests on 31 oxides and halides of Zn, Cd, Ga, In, Ge, Sn or Sb, HSE06's gap was nearly always narrower than the measured one, by 0.55 eV on average."}, "notes": ["HSE06's band edges were sought on its k-mesh, at points where the ground state's bands lie at or near their edges, and where its own levels pointed to a narrower gap. So a place that symmetry doesn't fix is usually taken from those bands, and is only rough.", "The change that spin–orbit coupling makes to the gap is from HSE06 made self-consistent with it.", "Coordinates of k are in the reciprocal axes of the conventional cell."], "structure": {"cell": {"a": 6.868, "b": 11.909, "c": 6.716, "beta": 109.62}, "sites": [["In", "2a", 0, 0, 0], ["Sb", "2a", 0, 0.3327, 0], ["Br", "4c", 0.2368, 0.1589, 0.2539], ["Br", "4c", 0.2383, 0.9985, 0.7534], ["Br", "4c", 0.2428, 0.8415, 0.2498]], "relaxed_in": "r²SCAN+rVV10", "starting_structure": "a calculated one from the Open Quantum Materials Database"}, "values": {"band_gap_eV": 2.95, "gap_type": "indirect", "valence_top_at": "near k = (0.25, 0.03, 0.24)", "conduction_bottom_at": "near k = (0.62, 0, −0.55)", "least_direct_gap_eV": 3.35, "least_direct_gap_at": "near k = (0, 0.33, 0)", "band_gap_with_spin_orbit_eV": 2.81, "least_direct_gap_with_spin_orbit_eV": 3.25}, "ground_state": {"method": "r²SCAN+rVV10", "program": "our DFT code", "energy_above_hull_meV_per_atom": 15, "band_gap_eV": 2.4, "band_gap_with_spin_orbit_eV": 2.29, "magnetic_order": "none"}, "repeats": [{"of": "relaxation and ground state", "report": ["VASP relaxed InSbBr₆ again in r²SCAN+rVV10, from our DFT code's structure but with its own starting spins, with VASP's own PAW files and energies of the elements. Our DFT code's values are in brackets.", "It has space group C2, with a = 6.876 Å (6.868 Å), b = 11.922 Å (11.909 Å), c = 6.725 Å (6.716 Å), β = 109.61° (109.62°), and no atom shifted by more than 0.004 Å within the cell.", "Formation energy: −0.821 eV per atom (−0.820).", "Volume: 32.45 Å³ per atom (32.34).", "Gap in HSE06: 2.96 eV (2.95).", "Gap in r²SCAN+rVV10: 2.41 eV (2.40).", "For the gap, VASP ran HSE06 on a coarse k-mesh. Its gap is corrected by the change in our DFT code's from that mesh to the ground state's, which is under 0.01 eV."], "run_times": {"this_calculation": ["The learned potential PET-OMat, finite-difference Hessian to precondition DFT's relaxation, 2 runs (8 atoms): 11 to 12 s each on 4 vCPUs (AMD EPYC).", "Our DFT code, HSE06 single point with band energies (8 atoms, 12 k-points, bands at 3 k-points): 12 s on 16 vCPUs (AMD EPYC)."]}}], "run_times": {"this_property": ["Our DFT code, HSE06 single point with band energies, 2 runs (8 atoms): 16 s (20 k-points, bands at 4 k-points) and 23 s (36 k-points, bands at 7 k-points) on 16 vCPUs (AMD EPYC).", "Our DFT code, HSE06+SOC single point with band energies (8 atoms, 20 k-points, bands at 4 k-points): 1.7 min on 16 vCPUs (AMD EPYC).", "Together these used 38 vCPU-minutes."]}}